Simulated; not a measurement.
{"property": "XPS core-level shifts at a defect", "host": "zircon, ZrSiO₄", "formula": "ZrSiO4", "space_group": "I4_1/amd", "defect": "a vacancy of Zr next to an interstitial H", "symbol": "v_Zr–H_i(-1)", "charge": -1, "series": ["Core-level shifts of the host's atoms around an interstitial guest next to a vacancy of Zr in zircon, ZrSiO₄"], "method": "Every value is calculated by DFT, and not measured, in the plane-wave PAW program VASP 6.6.1. The cell has 180 sites, on a lattice from r²SCAN in our DFT code, with one mean-value k-point, a cutoff of 410 eV and the PAW files H, O, Si_GW and Zr_sv. The start is the lowest state of this charge in an earlier search of many sites, shapes and spins, in r²SCAN and HSE06. Its relaxation is in the meta-GGA r²SCAN, as a closed shell. That state's bonds, charges and core levels are used to choose at most three atoms, within 5.5 Å of the defect. On that structure, r²SCAN, the screened hybrid HSE06 and the GGA PBEsol give each one's binding energy as the difference of two total energies (ΔSCF), without and with a whole core hole. Its electron leaves the cell, the valence electrons relax, and the atoms and the other core electrons are held. The hole has no spin, and there is no spin–orbit coupling. Such an energy holds a constant of the PAW file, so only its shift is given, from a reference in the same supercell. Our own code aligns each cell with the perfect one by its far atoms' core levels, and takes out the potential of a charged defect's images, as Kumagai and Oba's point charges (Phys. Rev. B 89, 195205) in the crystal's calculated static permittivity. Bader charges are from critic2, with the smooth valence density summed in the whole density's basins, so they can differ from all-electron ones. The warm-ups start from neutral atoms' density, which in a charged cell draws a harmless warning from VASP's mixer (BRMIX).", "definitions": "A positive shift is to a higher binding energy. It's that between two peaks of one sample, with one Fermi level, in the limit of few defects. A defect that moves the Fermi level also moves all the peaks together, which isn't counted. A charged defect's own potential is counted, with no screening by free carriers or by a nearby defect of the other sign. The initial-state part is from the Kohn–Sham core level in the ground state, and the screening part is the rest, which is negative where the electrons screen the hole better than at the reference. The final state is the one that an SCF with a closed shell reached, and there are no satellites, widths or intensities. Few atoms lie beside a dilute defect, so a shift doesn't show that its peak could be seen. A small v is a vacancy.", "lab_check": "This method missed its lab check, whose mark was a mean miss of 25%. On 36 shifts of a host's atom with one or two known bonds changed, r²SCAN's mean miss was 0.63 eV, or 56% of the measured shifts' mean size (59% in HSE06 and 52% in PBEsol). Of the 34 that were measured at 0.3 eV or more, it gave 33 the right sign and 1 almost no shift, but it gave the smaller shift of Si–H in silicon the wrong sign. All are lines of O, C, Si, Ge or As, so no metal's line was checked, and none was measured at a lone defect in a bulk crystal. They are of the same bond at a surface, at an interface or in a film, where its strain, screening and charge differ. Our shift was too large in 13 of the 14 where our defect was charged (mostly O–H), and too small in 15 of the 22 where it was neutral. On 6 shifts between two forms of a guest, mostly in heavily doped or implanted samples, r²SCAN's mean miss was 2.55 eV (89%), with every sign right. Most of that miss is from two shifts in SiO₂ between forms of opposite charge, which it made about 2.5 times too large.", "known_error": "In our tests in r²SCAN, a cell about twice as large moved 35 shifts at 16 charged defects by a mean 0.02 eV (1.5% of their mean size) and at most 0.08, and 12 shifts at 6 neutral ones by a mean 0.04 eV (6%) and at most 0.15, at a deep defect in silicon. A cutoff of 600 eV with harder PAW files for the light elements moved 20 shifts by a mean 0.01 eV (0.7%). Like atoms' core levels in the perfect cells differ by up to 0.04 eV, and mostly by under 0.01, so a shift of under 0.1 eV means little. Searching 61 defects again, with three times the random moves, found a lower state at 7 of their 183 stable charges (4%).", "notes": ["H has no core level."], "lines": [{"line": "O 1s", "atom": "O2", "which": "an O that is bonded to H, and is on or near a site of its own, 1.0 Å from the nearest part of the defect", "neighbours_in_r²SCAN": "1 H at 0.98 Å, 1 Si at 1.64 Å and 1 Zr at 2.31 Å", "Bader_charge_in_r²SCAN_e": -1.5, "against": "the line of O in the perfect crystal", "shift_eV": {"r²SCAN": 1.34, "HSE06": 1.32, "PBEsol": 1.22}, "agreement_between_methods": "The three methods agree on the sign. They span 0.12 eV, or 9% of their mean size.", "parts_in_r²SCAN_eV": {"initial_state": 0.63, "screening": 0.71}, "alignment_and_images_included_in_r²SCAN_eV": -0.42, "reference_sites_in_r²SCAN": [{"neighbours": "1 Si at 1.62 Å and 2 Zr at 2.13 to 2.28 Å", "Bader_charge_e": -1.48}]}, {"line": "Zr 3d", "atom": "Zr18", "which": "the Zr whose bonds the defect changes most, or one of several such, which is on or near a site of its own, 3.6 Å from the nearest part of the defect", "neighbours_in_r²SCAN": "7 O at 1.98 to 2.24 Å", "Bader_charge_in_r²SCAN_e": 2.73, "against": "the line of Zr in the perfect crystal", "shift_eV": {"r²SCAN": -0.46, "HSE06": -0.47, "PBEsol": -0.44}, "agreement_between_methods": "The three methods agree on the sign. They span 0.03 eV, or 7% of their mean size.", "parts_in_r²SCAN_eV": {"initial_state": -0.54, "screening": 0.08}, "alignment_and_images_included_in_r²SCAN_eV": -0.41, "reference_sites_in_r²SCAN": [{"neighbours": "8 O at 2.13 to 2.28 Å", "Bader_charge_e": 2.75}]}, {"line": "O 1s", "atom": "O7", "which": "of the O at and around the defect, the one with the largest initial-state shift, which is on or near a site of its own, 2.3 Å from the nearest part of the defect", "neighbours_in_r²SCAN": "1 O at 1.49 Å, 1 Si at 1.71 Å and 1 Zr at 2.39 Å", "Bader_charge_in_r²SCAN_e": -0.85, "against": "the line of O in the perfect crystal", "note": "With the hole the lowest empty level lies only 0.19 eV in r²SCAN and 0.11 eV in PBEsol above the highest filled one, at this k-point. So some charge may have fallen towards that hole, or another final state may lie close by, and this shift is less sure.", "shift_eV": {"r²SCAN": 2.11, "HSE06": 2.32, "PBEsol": 1.96}, "agreement_between_methods": "The three methods agree on the sign. They span 0.36 eV, or 17% of their mean size.", "parts_in_r²SCAN_eV": {"initial_state": 2.28, "screening": -0.17}, "alignment_and_images_included_in_r²SCAN_eV": -0.41, "reference_sites_in_r²SCAN": [{"neighbours": "1 Si at 1.62 Å and 2 Zr at 2.13 to 2.28 Å", "Bader_charge_e": -1.48}]}], "structure_in_r²SCAN": {"shape": "One H lies between the sites, with 1 O at 0.98 Å. An 8-fold site of Zr is empty, 1.42 Å from the H. Of the host's other atoms, these have drawn together: O–O from 2.85 to 1.49 Å.", "largest_force_eV_per_Å": 0.03, "triplet_above_the_closed_shell_at_this_structure_and_k_point_eV": 3.26, "nearest_and_most_shifted_atoms": {"columns": "atom, x, y and z (Å from the defect's middle), Bader charge (e), and initial-state shift (eV; O 1s, Si 2p and Zr 3d) from its own site in the perfect crystal, or for one of the defect's own atoms from its reference", "rows": ["H1 0.618 0.220 -0.271 +0.73 –", "O2 1.515 -0.161 -0.164 -1.50 +0.63", "O3 -0.998 -1.780 1.257 -0.79 +1.88", "O4 -0.507 1.061 -1.797 -1.47 -1.22", "O5 -0.587 1.921 0.669 -1.46 -1.50", "O6 -2.823 -0.206 -0.062 -1.42 -1.37", "O7 -1.662 -0.830 2.192 -0.85 +2.28", "Si8 2.732 -0.205 -1.268 +3.19 +0.02", "O9 -0.596 -1.558 -1.765 -1.45 -0.93", "O10 0.840 -0.173 2.413 -1.46 -1.00", "Si11 -0.601 -0.247 -2.694 +3.19 -0.72", "Zr12 2.729 -0.207 1.800 +2.75 -0.51", "Si13 -0.451 -0.307 3.285 +3.18 -0.06", "O14 1.505 3.089 -0.815 -1.49 -0.36", "O15 2.723 1.004 -2.340 -1.49 -0.10", "O16 2.725 1.877 1.354 -1.49 -0.24", "Si17 -0.603 3.085 1.755 +3.17 -0.79", "Zr18 -0.627 -3.490 -1.350 +2.73 -0.54"]}, "primitive_cell_Å": ["3.3114 3.3114 2.9940", "-3.3114 -3.3114 2.9940", "3.3114 -3.3114 -2.9940"], "supercell_matrix": [[-3, -2, -2], [2, 0, -1], [0, -1, 2]], "nearest_image_Å": 13.8}, "run_times": ["r²SCAN relaxation in VASP, with core levels and a triplet's single point (180 atoms): 2,836 s on 16 vCPUs (Intel Xeon).", "r²SCAN relaxation of the perfect cell in VASP, with core levels (180 atoms): 726 s on 16 vCPUs (AMD EPYC).", "r²SCAN single point in VASP, and its Bader charges in critic2, 2 runs (180 atoms): 317 to 377 s each on 16 vCPUs (Intel Xeon).", "r²SCAN single points without a core hole and with each, in VASP, from a semilocal warm-up, 3 runs (180 atoms): 768 to 1,748 s each on 16 vCPUs (AMD EPYC, Intel Xeon).", "HSE06 single point without a core hole, in VASP, from a semilocal warm-up, 2 runs (180 atoms): 1,585 to 1,787 s each on 16 vCPUs (AMD EPYC, Intel Xeon).", "HSE06 single point with a core hole, in VASP, from a semilocal warm-up, 5 runs (180 atoms): 1,510 to 2,831 s each on 16 vCPUs (AMD EPYC, Intel Xeon).", "PBEsol single points without a core hole and with each, in VASP, from a semilocal warm-up, 3 runs (180 atoms): 422 to 1,248 s each on 16 vCPUs (AMD EPYC, Intel Xeon).", "PBEsol single point without a core hole, in VASP, from a semilocal warm-up (180 atoms): 254 s on 16 vCPUs (AMD EPYC)."]}